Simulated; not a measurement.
{"material": "amorphous Nb₁O₁.₅₂N₀.₆₅ on 4H-SiC", "family": "amorphous insulators on GaN and silicon carbide", "design": {"channel": "4H-SiC", "host": "Nb", "guest": null, "share": 0.1, "nitrogen": 0.3}, "what": "one periodic stack of amorphous Nb₁O₁.₅₂N₀.₆₅ and 4H-SiC(0001), with two interfaces", "formula": "Nb31C120H24N23O55Si120", "method": "Quenched from the melt with the learned potential PET-MAD, and partly relaxed in r²SCAN with the channel's inner planes held. The barriers use this stack's line-up, HSE06 edges for the channel, and dielectric-dependent PBE0 edges for the vibrating glass. The channel is two mirrored halves, whose backs are capped with hydrogen and face each other across a gap.", "check_against_measurements": {"summary": "Barriers for holes were compared with 18 photoemission values from three groups, mostly of simple oxides on GaN. A change of insulator within one group's values was 0.63 eV off, against 1.03 eV for predicting no change, but among the metal oxides alone it was hardly better than predicting no change. Barriers for electrons failed the same check (1.6 eV off, no better than no change), and oxynitrides, the interface's own dipole and the other properties are unchecked.", "properties": {"barrier for holes": {"bar": "missed, with an error in a change of 0.63 eV, where 0.5 was allowed and predicting no change gives 1.03", "least_change_taken_as_resolved": "0.65 eV"}}, "failed": {"barrier for electrons": "an error in a change of 1.63 eV, against a bar of 0.50 and 1.60 for predicting no change"}}, "known_limit": "Against 12 measured cases on GaN and SiC, ten of this method's conduction edges were within about 0.8 eV, as often high as low. MgO's was about 3 eV too low, and that of an oxide of Al and Ti 1.5 eV too high. So a change in the barrier for electrons between insulators was no better than predicting none.", "caveats": ["By our own rule, a cell is partly crystallised if its cations' strongest Bragg peak is over half a perfect crystal's. Glassy ones have 0.15 to 0.4 of it, and some lie between.", "The hybrid's gaps of these glasses can miss those of real films by about 2 eV either way. Silica's is 9.9 eV against a measured 8.9 (Afanas'ev and Stesmans, 2000), and MgO's barriers on GaN are 2.3 eV for holes and 0.1 for electrons, against a measured 1.2 and 2.8 (Supardan and colleagues, 2019)."], "quench_ps": 13.8, "partly_crystallised": false, "strongest_bragg_peak_of_the_cations": 0.296, "barriers_ev": {"electrons": -0.385, "holes": 0.851}, "r2scan_gap_at_one_k_point_ev": 1.878, "largest_force_left_ev_angstrom": 0.249, "structure_from_learned_potential": {"lattice_angstrom": [[9.228, 5.328, 0.0], [-9.228, 5.328, 0.0], [0.0, 0.0, 46.777]], "sites_fractional": [["Si", 0.9983, 0.5027, 0.5866], ["Si", 0.1679, 0.8338, 0.5863], ["Si", 0.0011, 0.0023, 0.5869], ["Si", 0.1693, 0.3364, 0.5866], ["Si", 0.3345, 0.6686, 0.5848], ["Si", 0.3329, 0.1663, 0.5872], ["Si", 0.5, 0.4991, 0.5862], ["Si", 0.6696, 0.8348, 0.5857], ["Si", 0.5016, 0.9993, 0.5864], ["Si", 0.6627, 0.3294, 0.5851], ["Si", 0.8339, 0.668, 0.5848], ["Si", 0.8363, 0.1688, 0.5862], ["C", 0.1659, 0.6671, 0.5724], ["C", 0.3344, 0.0007, 0.573], ["C", 0.1671, 0.1675, 0.5732], ["C", 0.335, 0.502, 0.5725], ["C", 0.5026, 0.8345, 0.5723], ["C", 0.4979, 0.332, 0.5723], ["C", 0.6663, 0.6662, 0.5725], ["C", 0.8358, 0.0023, 0.5726], ["C", 0.6681, 0.1654, 0.5724], ["C", 0.8307, 0.4988, 0.5726], ["C", 0.0021, 0.8354, 0.5726], ["C", 0.0017, 0.3368, 0.5735], ["Si", 0.1662, 0.6666, 0.5321], ["Si", 0.3334, 0.0003, 0.5324], ["Si", 0.1667, 0.1666, 0.5326], ["Si", 0.3336, 0.5001, 0.5322], ["Si", 0.5006, 0.8338, 0.5321], ["Si", 0.4991, 0.3328, 0.5321], ["Si", 0.6663, 0.6663, 0.5321], ["Si", 0.834, 0.0006, 0.5322], ["Si", 0.6668, 0.166, 0.5321], ["Si", 0.8327, 0.4997, 0.5321], ["Si", 0.0007, 0.8342, 0.5322], ["Si", 0.0004, 0.3341, 0.5326], ["C", 0.1667, 0.5, 0.5187], ["C", 0.3333, 0.8333, 0.5187], ["C", 0.1667, 1.0, 0.5187], ["C", 0.3333, 0.3333, 0.5187], ["C", 0.5, 0.6667, 0.5187], ["C", 0.5, 0.1667, 0.5187], ["C", 0.6667, 0.5, 0.5187], ["C", 0.8333, 0.8333, 0.5187], ["C", 0.6667, 1.0, 0.5187], ["C", 0.8333, 0.3333, 0.5187], ["C", 0.0, 0.6667, 0.5187], ["C", 0.0, 0.1667, 0.5187], ["Si", 0.1667, 0.5, 0.4782], ["Si", 0.3333, 0.8333, 0.4782], ["Si", 0.1667, 1.0, 0.4782], ["Si", 0.3333, 0.3333, 0.4782], ["Si", 0.5, 0.6667, 0.4782], ["Si", 0.5, 0.1667, 0.4782], ["Si", 0.6667, 0.5, 0.4782], ["Si", 0.8333, 0.8333, 0.4782], ["Si", 0.6667, 1.0, 0.4782], ["Si", 0.8333, 0.3333, 0.4782], ["Si", 0.0, 0.6667, 0.4782], ["Si", 0.0, 0.1667, 0.4782], ["C", 0.1667, 0.6667, 0.4647], ["C", 0.3333, 0.0, 0.4647], ["C", 0.1667, 0.1667, 0.4647], ["C", 0.3333, 0.5, 0.4647], ["C", 0.5, 0.8333, 0.4647], ["C", 0.5, 0.3333, 0.4647], ["C", 0.6667, 0.6667, 0.4647], ["C", 0.8333, 0.0, 0.4647], ["C", 0.6667, 0.1667, 0.4647], ["C", 0.8333, 0.5, 0.4647], ["C", 0.0, 0.8333, 0.4647], ["C", 0.0, 0.3333, 0.4647], ["Si", 0.1667, 0.6667, 0.4244], ["Si", 0.3333, 0.0, 0.4244], ["Si", 0.1667, 0.1667, 0.4244], ["Si", 0.3333, 0.5, 0.4244], ["Si", 0.5, 0.8333, 0.4244], ["Si", 0.5, 0.3333, 0.4244], ["Si", 0.6667, 0.6667, 0.4244], ["Si", 0.8333, 0.0, 0.4244], ["Si", 0.6667, 0.1667, 0.4244], ["Si", 0.8333, 0.5, 0.4244], ["Si", 0.0, 0.8333, 0.4244], ["Si", 0.0, 0.3333, 0.4244], ["C", 1.0, 0.5, 0.411], ["C", 0.1667, 0.8333, 0.411], ["C", 0.0, 0.0, 0.411], ["C", 0.1667, 0.3333, 0.411], ["C", 0.3333, 0.6667, 0.411], ["C", 0.3333, 0.1667, 0.411], ["C", 0.5, 0.5, 0.411], ["C", 0.6667, 0.8333, 0.411], ["C", 0.5, 1.0, 0.411], ["C", 0.6667, 0.3333, 0.411], ["C", 0.8333, 0.6667, 0.411], ["C", 0.8333, 0.1667, 0.411], ["Si", 1.0, 0.5, 0.3705], ["Si", 0.1667, 0.8333, 0.3705], ["Si", 0.0, 0.0, 0.3705], ["Si", 0.1667, 0.3333, 0.3705], ["Si", 0.3333, 0.6667, 0.3705], ["Si", 0.3333, 0.1667, 0.3705], ["Si", 0.5, 0.5, 0.3705], ["Si", 0.6667, 0.8333, 0.3705], ["Si", 0.5, 1.0, 0.3705], ["Si", 0.6667, 0.3333, 0.3705], ["Si", 0.8333, 0.6667, 0.3705], ["Si", 0.8333, 0.1667, 0.3705], ["C", 0.1667, 0.6667, 0.3571], ["C", 0.3333, 0.0, 0.3571], ["C", 0.1667, 0.1667, 0.3571], ["C", 0.3333, 0.5, 0.3571], ["C", 0.5, 0.8333, 0.3571], ["C", 0.5, 0.3333, 0.3571], ["C", 0.6667, 0.6667, 0.3571], ["C", 0.8333, 0.0, 0.3571], ["C", 0.6667, 0.1667, 0.3571], ["C", 0.8333, 0.5, 0.3571], ["C", 0.0, 0.8333, 0.3571], ["C", 0.0, 0.3333, 0.3571], ["H", 0.1667, 0.6667, 0.3342], ["H", 0.3333, 0.0, 0.3342], ["H", 0.1667, 0.1667, 0.3342], ["H", 0.3333, 0.5, 0.3342], ["H", 0.5, 0.8333, 0.3342], ["H", 0.5, 0.3333, 0.3342], ["H", 0.6667, 0.6667, 0.3342], ["H", 0.8333, 0.0, 0.3342], ["H", 0.6667, 0.1667, 0.3342], ["H", 0.8333, 0.5, 0.3342], ["H", 0.0, 0.8333, 0.3342], ["H", 0.0, 0.3333, 0.3342], ["Si", 0.9966, 0.4982, 0.9999], ["Si", 0.1594, 0.834, 0.9978], ["Si", 0.9986, 0.006, 0.9995], ["Si", 0.1659, 0.3345, 0.0008], ["Si", 0.3306, 0.666, 0.9999], ["Si", 0.3323, 0.1671, 0.0013], ["Si", 0.4996, 0.5015, 0.0007], ["Si", 0.6703, 0.8365, 0.9997], ["Si", 0.4914, 0.9917, 0.9979], ["Si", 0.664, 0.3347, 0.9997], ["Si", 0.8332, 0.6662, 0.9994], ["Si", 0.8293, 0.1652, 0.9987], ["C", 0.1639, 0.6679, 0.012], ["C", 0.3294, 0.9978, 0.0125], ["C", 0.1662, 0.1683, 0.0139], ["C", 0.3324, 0.5013, 0.0137], ["C", 0.4989, 0.8315, 0.0127], ["C", 0.4982, 0.3343, 0.0135], ["C", 0.667, 0.6667, 0.0128], ["C", 0.8331, 0.0027, 0.014], ["C", 0.6599, 0.1635, 0.0116], ["C", 0.8322, 0.5002, 0.0137], ["C", 0.9963, 0.8356, 0.0126], ["C", 0.9978, 0.3329, 0.0128], ["Si", 0.1661, 0.6672, 0.0532], ["Si", 0.3326, 0.9992, 0.0533], ["Si", 0.1662, 0.1667, 0.0541], ["Si", 0.3333, 0.5005, 0.054], ["Si", 0.5001, 0.8334, 0.0534], ["Si", 0.4999, 0.3336, 0.054], ["Si", 0.6672, 0.6669, 0.0536], ["Si", 0.8335, 0.0006, 0.0538], ["Si", 0.6651, 0.1655, 0.0529], ["Si", 0.8334, 0.5002, 0.0538], ["Si", 0.9993, 0.8338, 0.0533], ["Si", 0.9993, 0.333, 0.0536], ["C", 0.1667, 0.5, 0.0672], ["C", 0.3333, 0.8333, 0.0672], ["C", 0.1667, 1.0, 0.0672], ["C", 0.3333, 0.3333, 0.0672], ["C", 0.5, 0.6667, 0.0672], ["C", 0.5, 0.1667, 0.0672], ["C", 0.6667, 0.5, 0.0672], ["C", 0.8333, 0.8333, 0.0672], ["C", 0.6667, 1.0, 0.0672], ["C", 0.8333, 0.3333, 0.0672], ["C", 0.0, 0.6667, 0.0672], ["C", 0.0, 0.1667, 0.0672], ["Si", 0.1667, 0.5, 0.1077], ["Si", 0.3333, 0.8333, 0.1077], ["Si", 0.1667, 1.0, 0.1077], ["Si", 0.3333, 0.3333, 0.1077], ["Si", 0.5, 0.6667, 0.1077], ["Si", 0.5, 0.1667, 0.1077], ["Si", 0.6667, 0.5, 0.1077], ["Si", 0.8333, 0.8333, 0.1077], ["Si", 0.6667, 1.0, 0.1077], ["Si", 0.8333, 0.3333, 0.1077], ["Si", 0.0, 0.6667, 0.1077], ["Si", 0.0, 0.1667, 0.1077], ["C", 0.1667, 0.6667, 0.1211], ["C", 0.3333, 0.0, 0.1211], ["C", 0.1667, 0.1667, 0.1211], ["C", 0.3333, 0.5, 0.1211], ["C", 0.5, 0.8333, 0.1211], ["C", 0.5, 0.3333, 0.1211], ["C", 0.6667, 0.6667, 0.1211], ["C", 0.8333, 0.0, 0.1211], ["C", 0.6667, 0.1667, 0.1211], ["C", 0.8333, 0.5, 0.1211], ["C", 0.0, 0.8333, 0.1211], ["C", 0.0, 0.3333, 0.1211], ["Si", 0.1667, 0.6667, 0.1615], ["Si", 0.3333, 0.0, 0.1615], ["Si", 0.1667, 0.1667, 0.1615], ["Si", 0.3333, 0.5, 0.1615], ["Si", 0.5, 0.8333, 0.1615], ["Si", 0.5, 0.3333, 0.1615], ["Si", 0.6667, 0.6667, 0.1615], ["Si", 0.8333, 0.0, 0.1615], ["Si", 0.6667, 0.1667, 0.1615], ["Si", 0.8333, 0.5, 0.1615], ["Si", 0.0, 0.8333, 0.1615], ["Si", 0.0, 0.3333, 0.1615], ["C", 1.0, 0.5, 0.1748], ["C", 0.1667, 0.8333, 0.1748], ["C", 0.0, 0.0, 0.1748], ["C", 0.1667, 0.3333, 0.1748], ["C", 0.3333, 0.6667, 0.1748], ["C", 0.3333, 0.1667, 0.1748], ["C", 0.5, 0.5, 0.1748], ["C", 0.6667, 0.8333, 0.1748], ["C", 0.5, 1.0, 0.1748], ["C", 0.6667, 0.3333, 0.1748], ["C", 0.8333, 0.6667, 0.1748], ["C", 0.8333, 0.1667, 0.1748], ["Si", 1.0, 0.5, 0.2153], ["Si", 0.1667, 0.8333, 0.2153], ["Si", 0.0, 0.0, 0.2153], ["Si", 0.1667, 0.3333, 0.2153], ["Si", 0.3333, 0.6667, 0.2153], ["Si", 0.3333, 0.1667, 0.2153], ["Si", 0.5, 0.5, 0.2153], ["Si", 0.6667, 0.8333, 0.2153], ["Si", 0.5, 1.0, 0.2153], ["Si", 0.6667, 0.3333, 0.2153], ["Si", 0.8333, 0.6667, 0.2153], ["Si", 0.8333, 0.1667, 0.2153], ["C", 0.1667, 0.6667, 0.2288], ["C", 0.3333, 0.0, 0.2288], ["C", 0.1667, 0.1667, 0.2288], ["C", 0.3333, 0.5, 0.2288], ["C", 0.5, 0.8333, 0.2288], ["C", 0.5, 0.3333, 0.2288], ["C", 0.6667, 0.6667, 0.2288], ["C", 0.8333, 0.0, 0.2288], ["C", 0.6667, 0.1667, 0.2288], ["C", 0.8333, 0.5, 0.2288], ["C", 0.0, 0.8333, 0.2288], ["C", 0.0, 0.3333, 0.2288], ["H", 0.1667, 0.6667, 0.2517], ["H", 0.3333, 0.0, 0.2517], ["H", 0.1667, 0.1667, 0.2517], ["H", 0.3333, 0.5, 0.2517], ["H", 0.5, 0.8333, 0.2517], ["H", 0.5, 0.3333, 0.2517], ["H", 0.6667, 0.6667, 0.2517], ["H", 0.8333, 0.0, 0.2517], ["H", 0.6667, 0.1667, 0.2517], ["H", 0.8333, 0.5, 0.2517], ["H", 0.0, 0.8333, 0.2517], ["H", 0.0, 0.3333, 0.2517], ["N", 0.9927, 0.8192, 0.6661], ["Nb", 0.1997, 0.0902, 0.7809], ["O", 0.8447, 0.1732, 0.6213], ["Nb", 0.9685, 0.6245, 0.6533], ["O", 0.1015, 0.1899, 0.7916], ["Nb", 0.8384, 0.8303, 0.6453], ["N", 0.8201, 0.1489, 0.9626], ["O", 0.7613, 0.5152, 0.6609], ["N", 0.6739, 0.3613, 0.9635], ["O", 0.6068, 0.9222, 0.9203], ["O", 0.2249, 0.829, 0.8601], ["O", 0.1894, 0.2407, 0.7411], ["Nb", 0.7031, 0.3962, 0.6936], ["O", 0.4568, 0.1106, 0.8427], ["N", 0.3306, 0.1656, 0.6249], ["N", 0.0882, 0.9131, 0.8011], ["Nb", 0.9368, 0.4561, 0.8229], ["Nb", 0.3401, 0.8158, 0.6478], ["N", 0.3031, 0.5118, 0.7865], ["N", 0.9951, 0.2621, 0.6825], ["O", 0.3254, 0.6543, 0.9642], ["O", 0.653, 0.6775, 0.669], ["N", 0.01, 0.0274, 0.9621], ["O", 0.4627, 0.7907, 0.6741], ["O", 0.7461, 0.3211, 0.7322], ["O", 0.6033, 0.7489, 0.7248], ["O", 0.1529, 0.9991, 0.9167], ["O", 0.6831, 0.5188, 0.7232], ["Nb", 0.0692, 0.6558, 0.8806], ["O", 0.8599, 0.8715, 0.9187], ["O", 0.4931, 0.4831, 0.621], ["N", 0.5466, 0.0022, 0.7278], ["O", 0.3378, 0.9888, 0.6666], ["O", 0.2766, 0.3317, 0.9177], ["Nb", 0.6947, 0.1421, 0.7488], ["O", 0.641, 0.3021, 0.6196], ["O", 0.78, 0.7075, 0.7781], ["O", 0.4934, 0.5069, 0.9649], ["O", 0.6889, 0.8456, 0.9655], ["N", 0.75, 0.3014, 0.8357], ["Nb", 0.7912, 0.9195, 0.7196], ["O", 0.2376, 0.7656, 0.7179], ["O", 0.8431, 0.6807, 0.62], ["O", 0.6314, 0.3929, 0.7834], ["N", 0.3356, 0.8083, 0.7775], ["O", 0.9852, 0.5156, 0.6213], ["Nb", 0.7665, 0.5481, 0.761], ["O", 0.1507, 0.6082, 0.8244], ["Nb", 0.4232, 0.9457, 0.8608], ["O", 0.4224, 0.6518, 0.9165], ["Nb", 0.1848, 0.1499, 0.9405], ["O", 0.4551, 0.9509, 0.9634], ["O", 0.215, 0.6982, 0.9081], ["O", 0.8869, 0.5745, 0.8014], ["O", 0.329, 0.1714, 0.9656], ["O", 0.9803, 0.3666, 0.7922], ["N", 0.4922, 0.9952, 0.6233], ["Nb", 0.9157, 0.7724, 0.8154], ["O", 0.9828, 0.4905, 0.9642], ["N", 0.1944, 0.343, 0.6229], ["N", 0.6022, 0.1113, 0.7854], ["N", 0.6921, 0.2064, 0.6736], ["Nb", 0.505, 0.6554, 0.6901], ["O", 0.7533, 0.3371, 0.9073], ["O", 0.1387, 0.8325, 0.9632], ["O", 0.182, 0.3417, 0.9655], ["O", 0.5129, 0.304, 0.6757], ["Nb", 0.1666, 0.0124, 0.6531], ["O", 0.8443, 0.6612, 0.9635], ["Nb", 0.5239, 0.1617, 0.6476], ["O", 0.3376, 0.6854, 0.6197], ["O", 0.9241, 0.8787, 0.726], ["Nb", 0.4109, 0.8311, 0.9294], ["Nb", 0.169, 0.3083, 0.7042], ["O", 0.3703, 0.192, 0.7996], ["Nb", 0.8162, 0.2607, 0.8792], ["N", 0.1891, 0.1662, 0.6751], ["Nb", 0.3263, 0.683, 0.8062], ["Nb", 0.3321, 0.3456, 0.6453], ["Nb", 0.3543, 0.9104, 0.7441], ["Nb", 0.0679, 0.5776, 0.7199], ["O", 0.9528, 0.7024, 0.85], ["N", 0.3422, 0.4617, 0.6848], ["N", 0.4697, 0.8111, 0.8366], ["Nb", 0.6679, 0.8733, 0.8503], ["O", 0.9604, 0.6021, 0.7485], ["O", 0.167, 0.6776, 0.6656], ["O", 0.2724, 0.0309, 0.7482], ["O", 0.171, 0.8309, 0.6216], ["O", 0.8395, 0.0817, 0.7434], ["Nb", 0.5754, 0.2296, 0.8095], ["Nb", 0.8331, 0.1541, 0.6621], ["O", 0.4151, 0.964, 0.9011], ["O", 0.8134, 0.8748, 0.8259], ["Nb", 0.3502, 0.4997, 0.9408], ["O", 0.6898, 0.8358, 0.6202], ["N", 0.9327, 0.5057, 0.69], ["Nb", 0.9852, 0.8199, 0.9341], ["N", 0.9415, 0.6536, 0.9108], ["N", 0.9964, 0.9886, 0.6243], ["O", 0.6663, 0.0462, 0.8652], ["O", 0.8, 0.9625, 0.6778], ["Nb", 0.828, 0.4691, 0.9412], ["O", 0.6426, 0.7477, 0.8755], ["Nb", 0.7956, 0.0074, 0.9373], ["N", 0.9853, 0.45, 0.8673], ["O", 0.8821, 0.1611, 0.902], ["N", 0.1226, 0.4386, 0.7309], ["Nb", 0.1395, 0.3632, 0.7706]]}, "structure_after_r2scan": {"lattice_angstrom": [[9.228, 5.328, 0.0], [-9.228, 5.328, 0.0], [0.0, 0.0, 46.777]], "sites_fractional": [["Si", 0.9976, 0.5008, 0.5863], ["Si", 0.1664, 0.8309, 0.5862], ["Si", 0.9996, 0.0002, 0.5868], ["Si", 0.1681, 0.3344, 0.5868], ["Si", 0.3327, 0.6662, 0.5848], ["Si", 0.3311, 0.1645, 0.5872], ["Si", 0.4991, 0.4975, 0.5861], ["Si", 0.6686, 0.8327, 0.5857], ["Si", 0.4996, 0.9967, 0.5864], ["Si", 0.6613, 0.3272, 0.5852], ["Si", 0.8328, 0.6659, 0.5845], ["Si", 0.8352, 0.1673, 0.5861], ["C", 0.165, 0.6652, 0.5723], ["C", 0.3327, 0.9987, 0.5732], ["C", 0.1657, 0.1659, 0.5732], ["C", 0.3339, 0.5004, 0.5726], ["C", 0.5012, 0.8322, 0.5726], ["C", 0.4971, 0.3305, 0.5724], ["C", 0.6654, 0.6645, 0.5725], ["C", 0.8344, 0.0008, 0.5727], ["C", 0.6668, 0.1636, 0.5726], ["C", 0.8296, 0.4968, 0.5728], ["C", 0.0011, 0.8335, 0.5726], ["C", 0.0009, 0.3352, 0.5735], ["Si", 0.1661, 0.6663, 0.532], ["Si", 0.3331, 0.9999, 0.5325], ["Si", 0.1664, 0.1663, 0.5326], ["Si", 0.3334, 0.4999, 0.5322], ["Si", 0.5005, 0.8334, 0.5321], ["Si", 0.499, 0.3325, 0.5322], ["Si", 0.666, 0.6659, 0.5321], ["Si", 0.8338, 0.0003, 0.5323], ["Si", 0.6665, 0.1656, 0.5322], ["Si", 0.8324, 0.4991, 0.5321], ["Si", 0.0007, 0.8339, 0.5322], ["Si", 0.0005, 0.3339, 0.5325], ["C", 0.1667, 0.5, 0.5187], ["C", 0.3333, 0.8333, 0.5187], ["C", 0.1667, 1.0, 0.5187], ["C", 0.3333, 0.3333, 0.5187], ["C", 0.5, 0.6667, 0.5187], ["C", 0.5, 0.1667, 0.5187], ["C", 0.6667, 0.5, 0.5187], ["C", 0.8333, 0.8333, 0.5187], ["C", 0.6667, 1.0, 0.5187], ["C", 0.8333, 0.3333, 0.5187], ["C", 0.0, 0.6667, 0.5187], ["C", 0.0, 0.1667, 0.5187], ["Si", 0.1667, 0.5, 0.4782], ["Si", 0.3333, 0.8333, 0.4782], ["Si", 0.1667, 1.0, 0.4782], ["Si", 0.3333, 0.3333, 0.4782], ["Si", 0.5, 0.6667, 0.4782], ["Si", 0.5, 0.1667, 0.4782], ["Si", 0.6667, 0.5, 0.4782], ["Si", 0.8333, 0.8333, 0.4782], ["Si", 0.6667, 1.0, 0.4782], ["Si", 0.8333, 0.3333, 0.4782], ["Si", 0.0, 0.6667, 0.4782], ["Si", 0.0, 0.1667, 0.4782], ["C", 0.1667, 0.6667, 0.4647], ["C", 0.3333, 0.0, 0.4647], ["C", 0.1667, 0.1667, 0.4647], ["C", 0.3333, 0.5, 0.4647], ["C", 0.5, 0.8333, 0.4647], ["C", 0.5, 0.3333, 0.4647], ["C", 0.6667, 0.6667, 0.4647], ["C", 0.8333, 0.0, 0.4647], ["C", 0.6667, 0.1667, 0.4647], ["C", 0.8333, 0.5, 0.4647], ["C", 0.0, 0.8333, 0.4647], ["C", 0.0, 0.3333, 0.4647], ["Si", 0.1667, 0.6667, 0.4244], ["Si", 0.3333, 0.0, 0.4244], ["Si", 0.1667, 0.1667, 0.4244], ["Si", 0.3333, 0.5, 0.4244], ["Si", 0.5, 0.8333, 0.4244], ["Si", 0.5, 0.3333, 0.4244], ["Si", 0.6667, 0.6667, 0.4244], ["Si", 0.8333, 0.0, 0.4244], ["Si", 0.6667, 0.1667, 0.4244], ["Si", 0.8333, 0.5, 0.4244], ["Si", 0.0, 0.8333, 0.4244], ["Si", 0.0, 0.3333, 0.4244], ["C", 1.0, 0.5, 0.411], ["C", 0.1667, 0.8333, 0.411], ["C", 0.0, 0.0, 0.411], ["C", 0.1667, 0.3333, 0.411], ["C", 0.3333, 0.6667, 0.411], ["C", 0.3333, 0.1667, 0.411], ["C", 0.5, 0.5, 0.411], ["C", 0.6667, 0.8333, 0.411], ["C", 0.5, 1.0, 0.411], ["C", 0.6667, 0.3333, 0.411], ["C", 0.8333, 0.6667, 0.411], ["C", 0.8333, 0.1667, 0.411], ["Si", 1.0, 0.5, 0.3705], ["Si", 0.1667, 0.8333, 0.3705], ["Si", 0.0, 0.0, 0.3705], ["Si", 0.1667, 0.3333, 0.3705], ["Si", 0.3333, 0.6667, 0.3705], ["Si", 0.3333, 0.1667, 0.3705], ["Si", 0.5, 0.5, 0.3705], ["Si", 0.6667, 0.8333, 0.3705], ["Si", 0.5, 1.0, 0.3705], ["Si", 0.6667, 0.3333, 0.3705], ["Si", 0.8333, 0.6667, 0.3705], ["Si", 0.8333, 0.1667, 0.3705], ["C", 0.1667, 0.6667, 0.3571], ["C", 0.3333, 0.0, 0.3571], ["C", 0.1667, 0.1667, 0.3571], ["C", 0.3333, 0.5, 0.3571], ["C", 0.5, 0.8333, 0.3571], ["C", 0.5, 0.3333, 0.3571], ["C", 0.6667, 0.6667, 0.3571], ["C", 0.8333, 0.0, 0.3571], ["C", 0.6667, 0.1667, 0.3571], ["C", 0.8333, 0.5, 0.3571], ["C", 0.0, 0.8333, 0.3571], ["C", 0.0, 0.3333, 0.3571], ["H", 0.1667, 0.6667, 0.3342], ["H", 0.3333, 0.0, 0.3342], ["H", 0.1667, 0.1667, 0.3342], ["H", 0.3333, 0.5, 0.3342], ["H", 0.5, 0.8333, 0.3342], ["H", 0.5, 0.3333, 0.3342], ["H", 0.6667, 0.6667, 0.3342], ["H", 0.8333, 0.0, 0.3342], ["H", 0.6667, 0.1667, 0.3342], ["H", 0.8333, 0.5, 0.3342], ["H", 0.0, 0.8333, 0.3342], ["H", 0.0, 0.3333, 0.3342], ["Si", 0.9979, 0.4979, 0.0002], ["Si", 0.1621, 0.8344, 0.9981], ["Si", 0.0005, 0.0058, 0.9998], ["Si", 0.1677, 0.3351, 0.0008], ["Si", 0.3313, 0.6662, 0.9998], ["Si", 0.3331, 0.1676, 0.001], ["Si", 0.5006, 0.5015, 0.0009], ["Si", 0.6707, 0.8356, 1.0], ["Si", 0.4942, 0.9928, 0.9978], ["Si", 0.6656, 0.335, 0.9998], ["Si", 0.8355, 0.6665, 0.9991], ["Si", 0.8312, 0.1652, 0.9998], ["C", 0.1651, 0.6679, 0.0121], ["C", 0.3316, 0.9989, 0.0122], ["C", 0.1677, 0.1688, 0.014], ["C", 0.3337, 0.5019, 0.0138], ["C", 0.4999, 0.8317, 0.0127], ["C", 0.4992, 0.3343, 0.0134], ["C", 0.6686, 0.6666, 0.0127], ["C", 0.834, 0.0014, 0.0143], ["C", 0.6615, 0.164, 0.0118], ["C", 0.8337, 0.5006, 0.0138], ["C", 0.9982, 0.8356, 0.0126], ["C", 0.9997, 0.3332, 0.0131], ["Si", 0.1662, 0.6671, 0.0533], ["Si", 0.333, 0.9994, 0.0532], ["Si", 0.1665, 0.1667, 0.0541], ["Si", 0.3334, 0.5005, 0.054], ["Si", 0.5001, 0.8332, 0.0534], ["Si", 0.4999, 0.3334, 0.0539], ["Si", 0.6675, 0.6667, 0.0535], ["Si", 0.8336, 0.0002, 0.0539], ["Si", 0.6651, 0.1656, 0.0531], ["Si", 0.8335, 0.5003, 0.0538], ["Si", 0.9994, 0.8337, 0.0533], ["Si", 0.9998, 0.3331, 0.0537], ["C", 0.1667, 0.5, 0.0672], ["C", 0.3333, 0.8333, 0.0672], ["C", 0.1667, 1.0, 0.0672], ["C", 0.3333, 0.3333, 0.0672], ["C", 0.5, 0.6667, 0.0672], ["C", 0.5, 0.1667, 0.0672], ["C", 0.6667, 0.5, 0.0672], ["C", 0.8333, 0.8333, 0.0672], ["C", 0.6667, 1.0, 0.0672], ["C", 0.8333, 0.3333, 0.0672], ["C", 0.0, 0.6667, 0.0672], ["C", 0.0, 0.1667, 0.0672], ["Si", 0.1667, 0.5, 0.1077], ["Si", 0.3333, 0.8333, 0.1077], ["Si", 0.1667, 1.0, 0.1077], ["Si", 0.3333, 0.3333, 0.1077], ["Si", 0.5, 0.6667, 0.1077], ["Si", 0.5, 0.1667, 0.1077], ["Si", 0.6667, 0.5, 0.1077], ["Si", 0.8333, 0.8333, 0.1077], ["Si", 0.6667, 1.0, 0.1077], ["Si", 0.8333, 0.3333, 0.1077], ["Si", 0.0, 0.6667, 0.1077], ["Si", 0.0, 0.1667, 0.1077], ["C", 0.1667, 0.6667, 0.1211], ["C", 0.3333, 0.0, 0.1211], ["C", 0.1667, 0.1667, 0.1211], ["C", 0.3333, 0.5, 0.1211], ["C", 0.5, 0.8333, 0.1211], ["C", 0.5, 0.3333, 0.1211], ["C", 0.6667, 0.6667, 0.1211], ["C", 0.8333, 0.0, 0.1211], ["C", 0.6667, 0.1667, 0.1211], ["C", 0.8333, 0.5, 0.1211], ["C", 0.0, 0.8333, 0.1211], ["C", 0.0, 0.3333, 0.1211], ["Si", 0.1667, 0.6667, 0.1615], ["Si", 0.3333, 0.0, 0.1615], ["Si", 0.1667, 0.1667, 0.1615], ["Si", 0.3333, 0.5, 0.1615], ["Si", 0.5, 0.8333, 0.1615], ["Si", 0.5, 0.3333, 0.1615], ["Si", 0.6667, 0.6667, 0.1615], ["Si", 0.8333, 0.0, 0.1615], ["Si", 0.6667, 0.1667, 0.1615], ["Si", 0.8333, 0.5, 0.1615], ["Si", 0.0, 0.8333, 0.1615], ["Si", 0.0, 0.3333, 0.1615], ["C", 1.0, 0.5, 0.1748], ["C", 0.1667, 0.8333, 0.1748], ["C", 0.0, 0.0, 0.1748], ["C", 0.1667, 0.3333, 0.1748], ["C", 0.3333, 0.6667, 0.1748], ["C", 0.3333, 0.1667, 0.1748], ["C", 0.5, 0.5, 0.1748], ["C", 0.6667, 0.8333, 0.1748], ["C", 0.5, 1.0, 0.1748], ["C", 0.6667, 0.3333, 0.1748], ["C", 0.8333, 0.6667, 0.1748], ["C", 0.8333, 0.1667, 0.1748], ["Si", 1.0, 0.5, 0.2153], ["Si", 0.1667, 0.8333, 0.2153], ["Si", 0.0, 0.0, 0.2153], ["Si", 0.1667, 0.3333, 0.2153], ["Si", 0.3333, 0.6667, 0.2153], ["Si", 0.3333, 0.1667, 0.2153], ["Si", 0.5, 0.5, 0.2153], ["Si", 0.6667, 0.8333, 0.2153], ["Si", 0.5, 1.0, 0.2153], ["Si", 0.6667, 0.3333, 0.2153], ["Si", 0.8333, 0.6667, 0.2153], ["Si", 0.8333, 0.1667, 0.2153], ["C", 0.1667, 0.6667, 0.2288], ["C", 0.3333, 0.0, 0.2288], ["C", 0.1667, 0.1667, 0.2288], ["C", 0.3333, 0.5, 0.2288], ["C", 0.5, 0.8333, 0.2288], ["C", 0.5, 0.3333, 0.2288], ["C", 0.6667, 0.6667, 0.2288], ["C", 0.8333, 0.0, 0.2288], ["C", 0.6667, 0.1667, 0.2288], ["C", 0.8333, 0.5, 0.2288], ["C", 0.0, 0.8333, 0.2288], ["C", 0.0, 0.3333, 0.2288], ["H", 0.1667, 0.6667, 0.2517], ["H", 0.3333, 0.0, 0.2517], ["H", 0.1667, 0.1667, 0.2517], ["H", 0.3333, 0.5, 0.2517], ["H", 0.5, 0.8333, 0.2517], ["H", 0.5, 0.3333, 0.2517], ["H", 0.6667, 0.6667, 0.2517], ["H", 0.8333, 0.0, 0.2517], ["H", 0.6667, 0.1667, 0.2517], ["H", 0.8333, 0.5, 0.2517], ["H", 0.0, 0.8333, 0.2517], ["H", 0.0, 0.3333, 0.2517], ["N", 0.9913, 0.817, 0.6663], ["Nb", 0.2075, 0.0963, 0.777], ["O", 0.8445, 0.1724, 0.6212], ["Nb", 0.9657, 0.6191, 0.6526], ["O", 0.1332, 0.2111, 0.7933], ["Nb", 0.8378, 0.8264, 0.6449], ["N", 0.8236, 0.1457, 0.9638], ["O", 0.7601, 0.5225, 0.6617], ["N", 0.6792, 0.3597, 0.9636], ["O", 0.6298, 0.9481, 0.919], ["O", 0.2078, 0.8569, 0.8604], ["O", 0.1949, 0.2338, 0.7418], ["Nb", 0.7126, 0.3921, 0.6926], ["O", 0.4706, 0.1155, 0.8419], ["N", 0.328, 0.1631, 0.6249], ["N", 0.0818, 0.9185, 0.7977], ["Nb", 0.9479, 0.4763, 0.8241], ["Nb", 0.3377, 0.8138, 0.6472], ["N", 0.3163, 0.5315, 0.7867], ["N", 0.9957, 0.2532, 0.6832], ["O", 0.3263, 0.6542, 0.9641], ["O", 0.6462, 0.6764, 0.6697], ["N", 0.0139, 0.0274, 0.9624], ["O", 0.4599, 0.7895, 0.6735], ["O", 0.761, 0.3295, 0.7325], ["O", 0.5997, 0.7467, 0.7252], ["O", 0.1588, 0.0072, 0.9171], ["O", 0.6845, 0.5134, 0.7214], ["Nb", 0.0835, 0.6584, 0.879], ["O", 0.8622, 0.8597, 0.9208], ["O", 0.4908, 0.481, 0.6212], ["N", 0.5507, 0.012, 0.7308], ["O", 0.3365, 0.9874, 0.6666], ["O", 0.2857, 0.343, 0.9178], ["Nb", 0.7109, 0.1496, 0.7497], ["O", 0.64, 0.2996, 0.6199], ["O", 0.7893, 0.7038, 0.7745], ["O", 0.4958, 0.5056, 0.9651], ["O", 0.6889, 0.8438, 0.9655], ["N", 0.7594, 0.3405, 0.8334], ["Nb", 0.7898, 0.9141, 0.7191], ["O", 0.2721, 0.7436, 0.7204], ["O", 0.8413, 0.677, 0.6198], ["O", 0.6455, 0.3974, 0.7809], ["N", 0.3413, 0.8298, 0.7818], ["O", 0.9874, 0.5133, 0.6213], ["Nb", 0.782, 0.5458, 0.7572], ["O", 0.1741, 0.6258, 0.8294], ["Nb", 0.4042, 0.9454, 0.8609], ["O", 0.4505, 0.6683, 0.9183], ["Nb", 0.186, 0.1595, 0.9404], ["O", 0.4651, 0.9556, 0.9629], ["O", 0.2526, 0.7188, 0.9022], ["O", 0.9201, 0.5855, 0.7938], ["O", 0.3281, 0.1741, 0.9653], ["O", 0.999, 0.3799, 0.7939], ["N", 0.4862, 0.9883, 0.6235], ["Nb", 0.9189, 0.762, 0.8107], ["O", 0.9852, 0.4885, 0.9646], ["N", 0.1914, 0.3393, 0.6232], ["N", 0.6476, 0.1278, 0.7883], ["N", 0.6893, 0.1955, 0.6735], ["Nb", 0.4997, 0.6538, 0.6908], ["O", 0.7786, 0.3269, 0.9099], ["O", 0.1455, 0.8339, 0.9634], ["O", 0.1862, 0.3429, 0.9655], ["O", 0.5153, 0.2998, 0.675], ["Nb", 0.1659, 0.0093, 0.6528], ["O", 0.8519, 0.6623, 0.9633], ["Nb", 0.5237, 0.1605, 0.6481], ["O", 0.3305, 0.6798, 0.6199], ["O", 0.9201, 0.8692, 0.7248], ["Nb", 0.4356, 0.8459, 0.9279], ["Nb", 0.1706, 0.2994, 0.7048], ["O", 0.3819, 0.1787, 0.794], ["Nb", 0.864, 0.2608, 0.8839], ["N", 0.1903, 0.1615, 0.6756], ["Nb", 0.3393, 0.6984, 0.8081], ["Nb", 0.3308, 0.3442, 0.6451], ["Nb", 0.3547, 0.9037, 0.7448], ["Nb", 0.0827, 0.573, 0.7145], ["O", 0.9535, 0.6617, 0.8445], ["N", 0.3372, 0.457, 0.6847], ["N", 0.4781, 0.8284, 0.8399], ["Nb", 0.687, 0.8906, 0.8489], ["O", 0.9779, 0.6144, 0.7405], ["O", 0.1632, 0.6819, 0.6698], ["O", 0.2599, 0.012, 0.7444], ["O", 0.1683, 0.8238, 0.6219], ["O", 0.8449, 0.0772, 0.7431], ["Nb", 0.5922, 0.2386, 0.8086], ["Nb", 0.8356, 0.1484, 0.6617], ["O", 0.4387, 0.9836, 0.9002], ["O", 0.8015, 0.8413, 0.8247], ["Nb", 0.3585, 0.5089, 0.9412], ["O", 0.6877, 0.8319, 0.6203], ["N", 0.9308, 0.4831, 0.6857], ["Nb", 0.9991, 0.8227, 0.9339], ["N", 0.9657, 0.6571, 0.91], ["N", 0.9947, 0.9856, 0.6242], ["O", 0.75, 0.088, 0.8608], ["O", 0.7993, 0.958, 0.6774], ["Nb", 0.8315, 0.4674, 0.9414], ["O", 0.6734, 0.7912, 0.8782], ["Nb", 0.8095, 0.0084, 0.9393], ["N", 0.0048, 0.4479, 0.8684], ["O", 0.936, 0.1738, 0.908], ["N", 0.1201, 0.431, 0.7313], ["Nb", 0.1505, 0.3753, 0.7726]]}, "definitions": "The barrier for holes is the channel's valence edge less the insulator's, and that for electrons is the insulator's conduction edge less the channel's. By our own rule, the glass's valence edge passes over one filled level for every 20 anions, which in oxides usually puts it 0.2 to 0.7 eV under the highest, and with nitrogen can put it further. Its conduction edge passes over up to as many empty levels that are spread over fewer than ten atoms.", "run_times": ["r²SCAN and HSE06 on the channel's crystal (8 atoms): 8 s on 16 vCPUs (Intel Xeon).", "melt, quench and vibrations of the glass with PET-MAD, 6 runs (102 atoms): 967 to 1,585 s each on 4 vCPUs (AMD EPYC, Intel Xeon).", "r²SCAN relaxation of the glass in the DFT code, 6 runs (102 atoms): 136 to 446 s each on 16 vCPUs (AMD EPYC).", "levels of the glass in the DFT code, once with HSE06 and twice with dielectric-dependent PBE0, 6 runs (102 atoms): 248 to 392 s each on 16 vCPUs (AMD EPYC).", "melt and quench of the insulator on the channel with PET-MAD, 10 runs (277 atoms): 1,302 to 1,869 s each on 16 vCPUs (AMD EPYC).", "r²SCAN relaxation of the stack in the DFT code, 10 runs (373 atoms): 352 to 1,340 s each on 16 vCPUs (AMD EPYC, Intel Xeon)."]}